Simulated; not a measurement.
{"formula": "Na3PdIn3O8", "space_group": "R-3m", "property": "electric field gradients and quadrupole couplings", "method": {"name": "r²SCAN", "program": "dft", "known_error": "In our tests on 74 crystals, 83 quadrupole couplings of various elements lay typically 10% from the measured ones, and within 25% four times in five, though small ones can be far off."}, "notes": ["The gradients are for atoms at rest. Vzz is the tensor's principal value of largest size. A coupling is the size of eQVzz/h, for the isotope's tabulated quadrupole moment Q (Stone, IAEA, INDC(NDS)-0833, 2021). A site's number counts its element's sites in the structure's order.", "Spin–orbit coupling is left out, which can move the gradients at and beside In. In our tests it moved some heavy elements' by next to nothing, and Bi's in Bi₂Se₃ by over half.", "The remaining notes are on the crystal's structure and ground state.", "The gap of an oxide of Zn, Cd, In or tetravalent Sn in r²SCAN is often half the real one."], "values": {"sites": {"Na": {"Vzz_1e21_V_per_m2": -0.67, "asymmetry": 0.28, "isotope": "23Na", "quadrupole_coupling_size_MHz": 1.7, "highest_NQR_line_MHz": 0.858}, "Pd": {"Vzz_1e21_V_per_m2": null}, "In": {"Vzz_1e21_V_per_m2": 8.71, "asymmetry": 0.15, "Vzz_axis": "at 79° to its shortest bond (to O)", "isotope": "115In", "quadrupole_coupling_size_MHz": 163, "highest_NQR_line_MHz": 27.0}, "O1": {"Vzz_1e21_V_per_m2": -1.5, "asymmetry": 0.0, "isotope": "17O", "quadrupole_coupling_size_MHz": 0.926, "highest_NQR_line_MHz": 0.278}, "O2": {"Vzz_1e21_V_per_m2": 9.24, "asymmetry": 0.27, "isotope": "17O", "quadrupole_coupling_size_MHz": 5.72, "highest_NQR_line_MHz": 1.69}}}, "structure": {"cell": {"a": 6.4, "c": 16.287}, "sites": [["Na", "9d", 0.5, 0, 0.5], ["Pd", "3a", 0, 0, 0], ["In", "9e", 0.5, 0, 0], ["O", "6c", 0, 0, 0.2624], ["O", "18h", 0.1547, 0.8453, 0.0668]], "relaxed_in": "r²SCAN", "starting_structure": "a calculated one from the Alexandria database"}, "ground_state": {"method": "r²SCAN", "program": "dft", "energy_above_hull_meV_per_atom": 0, "magnetic_order": "none"}, "notes_on_the_results": {"notes": ["In 10²¹ V/m², Vzz comes out as −1.89 (asymmetry 0.00) at Pd. That isn't given as a value, since it's what is left of large parts that cancel, on which our codes have disagreed.", "Among the atoms of In, Vzz lies along 3 different directions.", "By Löwdin's projections, In's p orbital along the axis of Vzz holds 0.37 electrons, and the two across it 0.42 each on average. These counts move charge from anions to cations, so they compare only between sites with like neighbours, and to about 0.03 electron. In our tests an imbalance of under 0.2 electron followed the gradient poorly."]}, "run_times": {"this_property": ["r²SCAN single point with electric field gradients (15 atoms, 6×6×6 k-mesh): 19 s on 4 vCPUs (Intel Xeon).", "r²SCAN single point (15 atoms, 6×6×6 k-mesh): 22 s on 4 vCPUs (Intel Xeon).", "Together these used 2.7 vCPU-minutes."]}}